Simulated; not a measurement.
{"formula": "Cl", "space_group": "Cmce", "property": "band gap under pressure", "method": {"name": "r²SCAN+rVV10, from cells of slightly less and more volume with the shape and atoms relaxed, at 0 K", "program": "dft", "known_error": "In our tests of r²SCAN on nine mostly stiff crystals without moments, the gap's dE/d ln V was on average 1.0 eV from the measured one and its dE/dP 7 meV per GPa, though a soft crystal's error per GPa can be many times that."}, "notes": ["Its molecules, chains or layers are only weakly bound to one another, so the modulus, and any slope per GPa, is rough.", "The remaining notes are on the crystal's structure and ground state.", "In a crystal of molecules, the gap in r²SCAN+rVV10 was typically 35 to 45% narrower than by G₀W₀ in our tests."], "caution": "Some of these results are doubtful; see the notes after them.", "values": {"gap_slope_with_pressure_meV_per_GPa": -40.7, "gap_slope_with_log_volume_eV": 0.48, "least_direct_gap_slope_with_log_volume_eV": 0.48, "hydrostatic_bulk_modulus_GPa": 11.8}, "measured": ["Measured: bulk modulus 13.1 GPa (solid).", "Measured: bulk modulus 11.7 GPa (solid, pressure derivative assumed 5.2, diamond-anvil XRD)."], "structure": {"cell": {"a": 6.247, "b": 4.019, "c": 8.143}, "sites": [["Cl", "8f", 0, 0.1245, 0.1075]], "relaxed_in": "r²SCAN+rVV10", "starting_structure": "a measured one from the Crystallography Open Database"}, "ground_state": {"method": "r²SCAN+rVV10", "program": "dft", "energy_above_hull_meV_per_atom": 0, "band_gap_eV": 2.56, "magnetic_order": "none"}, "notes_on_the_results": {"notes": ["With 2% less and more volume (steps of 0.02 in ln V), and the shape and atoms relaxed, the pressure changes by +0.25 and −0.22 GPa, which is a bulk modulus of 11.8 GPa. Each 1% of volume changes a by 0.47%, b by 0.32% and c by 0.20%.", "The r²SCAN+rVV10 gap changes by −9 meV when squeezed and by +10 meV when stretched, so dE/d ln V is 0.48 eV and dE/dP is −40.7 meV per GPa.", "The gap stays direct, so the least direct gap has nearly the same slope.", "A slope of under 1 eV in the volume is within the method's error, so even its sign is unsure.", "The remaining notes are on the crystal's structure and ground state.", "Its volume ends 10% smaller and its cell's b ends 10% shorter than in the measured structure from which it began. The calculation leaves out thermal and zero-point expansion.", "An estimate puts this formula's other structure higher. It rests on a stored DFT result in the DFT code's r²SCAN+rVV10."]}, "run_times": {"this_property": ["r²SCAN+rVV10 relaxation in a fixed cell, 8 runs (4 atoms, 400 k-points): from 8 s (1 step) to 15 s (4 steps) on 4 vCPUs (Intel Xeon), summing to 79 s.", "r²SCAN+rVV10 single point with band energies, 3 runs (4 atoms, 108 k-points, bands at 58 k-points): 6 s each on 4 vCPUs (Intel Xeon), summing to 18 s.", "Together these used 6.5 vCPU-minutes."]}}